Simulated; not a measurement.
{"formula": "Cd5(PO4)3Cl", "space_group": "P6_3/m", "property": "elastic stiffness", "method": {"name": "r²SCAN, from the stresses under strains of about 1% with the atoms relaxed, at 0 K", "program": "dft", "known_error": "In our tests of r²SCAN on semiconductors and insulators without moments, the bulk modulus was typically 6% from the measured one (167 crystals), and the shear modulus 4%, mostly too high (57)."}, "notes": ["The constants are the independent ones, in Voigt's notation, with x along a and y in the plane of a and b.", "The first three moduli are a polycrystal's, as Hill's means of Reuss's and Voigt's bounds, and they give the sound speeds and the Debye temperature. The hydrostatic bulk modulus is a single crystal's, in the limit of zero pressure. The minimum conductivity is Cahill's estimate of what vibrations alone would carry in the same solid fully disordered, at high temperature, and isn't the crystal's.", "An elastically stable crystal can still have unstable vibrations.", "The remaining notes are on the crystal's structure and ground state.", "The gap in r²SCAN is typically 20 to 30% too narrow, by our tests."], "values": {"bulk_modulus_GPa": 100, "shear_modulus_GPa": 34.9, "young_modulus_GPa": 93.8, "poisson_ratio": 0.34, "elastically_stable": true, "elastic_constants_GPa": {"C11": 135, "C12": 57.6, "C13": 88.0, "C33": 210, "C44": 29.0}, "density_g_per_cm3": 5.48, "hydrostatic_bulk_modulus_GPa": 95.6, "bulk_modulus_bounds_GPa": [95.6, 105], "shear_modulus_bounds_GPa": [34.2, 35.6], "universal_anisotropy_index": 0.32, "bulk_over_shear_modulus": 2.87, "young_moduli_along_x_y_z_GPa": [93.3, 93.3, 129], "linear_compressibilities_along_x_y_z_per_TPa": [4.9, 4.9, 0.65], "longitudinal_sound_speed_km_per_s": 5.18, "transverse_sound_speed_km_per_s": 2.52, "mean_sound_speed_km_per_s": 2.84, "debye_temperature_K": 362, "minimum_lattice_thermal_conductivity_W_per_m_K": 1.0}, "structure": {"cell": {"a": 9.753, "c": 6.493}, "sites": [["Cd", "4f", "1/3", "2/3", 0.0049], ["Cd", "6h", 0.2745, 0.024, 0.25], ["P", "6h", 0.4053, 0.3783, 0.25], ["O", "6h", 0.149, 0.6441, 0.25], ["O", "6h", 0.5429, 0.1334, 0.25], ["O", "12i", 0.0765, 0.3459, 0.5597], ["Cl", "2a", 0, 0, 0.25]], "relaxed_in": "r²SCAN", "starting_structure": "a measured one from the Crystallography Open Database"}, "ground_state": {"method": "r²SCAN", "program": "dft", "energy_above_hull_meV_per_atom": 0, "magnetic_order": "none"}, "run_times": {"this_property": ["r²SCAN relaxation in a fixed cell for the elastic constants, 5 runs (42 atoms, 45 k-points): from 8 s (1 step) to 1.9 min (5 steps) on 16 vCPUs, summing to 5.2 min."]}}